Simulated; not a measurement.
{"formula": "Cs2KSr2Cl7", "space_group": "I4/mmm", "property": "relaxed structure and formation energy", "method": {"name": "r²SCAN+rVV10", "program": "dft"}, "notes": ["A learned potential took the relaxation's first steps, and DFT finished it. No distortion of lower symmetry was looked for, except any that an order of spins or orbitals brings, so the crystal may be unstable against one.", "The hull is built from a list of measured and predicted phases of these elements, in the same method. Most of those were relaxed by a learned potential and then loosely by DFT, which in a few left the potential's cell as it was.", "A label such as Cl1 counts that element's sites, in the structure's order.", "The formation energy is relative to bcc Cs, bcc K, fcc Sr (ferromagnetic in r²SCAN+rVV10, unlike the real metal; the moments lower that metal by about 8 meV per Sr atom) and Cl₂ molecules.", "Our list of phases has no other structure of this formula, so none was compared.", "The gap of a halide in r²SCAN+rVV10 is typically 25 to 35% too narrow, by our tests."], "structure": {"cell": {"a": 5.583, "c": 28.189}, "sites": [["Cs", "4e", 0, 0, 0.1809], ["K", "2a", 0, 0, 0], ["Sr", "4e", 0, 0, 0.4001], ["Cl", "2b", 0, 0, 0.5], ["Cl", "4e", 0, 0, 0.3001], ["Cl", "8g", 0, 0.5, 0.0935]], "relaxed_in": "r²SCAN+rVV10", "before_relaxation": {"source": "a calculated one from the Alexandria database", "space_group": "I4/mmm", "cell": {"a": 5.687, "c": 28.751}, "sites": [["Cs", "4e", 0, 0, 0.1829], ["K", "2a", 0, 0, 0], ["Sr", "4e", 0, 0, 0.4005], ["Cl", "2b", 0, 0, 0.5], ["Cl", "4e", 0, 0, 0.3015], ["Cl", "8g", 0, 0.5, 0.0941]]}}, "values": {"formation_energy_eV_per_atom": -2.558, "energy_above_hull_meV_per_atom": 84, "cohesive_energy_eV_per_atom": 3.85, "band_gap_eV": 5.37, "gap_is_direct": false, "least_direct_gap_eV": 5.5, "density_g_per_cm3": 2.75, "volume_Å3_per_atom": 36.62, "magnetic_order": "none", "dimensions_of_bonding": 3, "is_polar": false, "nearest_neighbours_Å": {"Sr–Cl": 2.8, "Cs–Cl": 3.36, "K–Cl": 3.84}, "neighbours": {"Cs": "9 Cl (1 at 3.36, 4 at 3.72 and 4 at 3.98 Å)", "K": "12 Cl (8 at 3.84 and 4 at 3.95 Å) [KCl₁₂ cuboctahedron]", "Sr": "6 Cl (4 at 2.80 and 2 at 2.82 Å) [SrCl₆ octahedron, angles 86 to 94°]", "Cl1": "2 Sr at 2.82 Å (180° apart) and 4 K at 3.95 Å", "Cl2": "1 Sr at 2.82 Å and 5 Cs (1 at 3.36 and 4 at 3.98 Å)", "Cl3": "2 Sr at 2.80 Å (173° apart), 2 Cs at 3.72 Å and 2 K at 3.84 Å"}, "lowest_mixture_of_other_formulas": [{"formula": "CsSr2Cl5", "space_group": "P2_1/c", "share_of_atoms": 0.667, "formation_energy_eV_per_atom": -2.806, "structure_is_by_analogy": true}, {"formula": "CsCl", "space_group": "Pm-3m", "share_of_atoms": 0.167, "formation_energy_eV_per_atom": -2.341, "structure_is_from": "the Materials Project"}, {"formula": "KCl", "space_group": "Fm-3m", "share_of_atoms": 0.167, "formation_energy_eV_per_atom": -2.288, "structure_is_from": "the Materials Project"}], "energy_above_that_mixture_meV_per_atom": 84}, "notes_on_the_results": {"notes": ["Through its 6 Cl, Sr shares corners with 5 Sr (Sr–Cl–Sr 173 to 180°). That count leaves out Cs and K.", "No moments survive from a start with parallel spins.", "The band gap is indirect, from the zone-boundary point k = (0.5, 0.5, 0) to Γ. The least direct gap lies at Γ. Here k is in the reciprocal axes of the conventional cell."], "on_the_method": {"known_error": "On compounds with a large volume per atom in our tests, it missed measured formation enthalpies by 0.06 eV per atom and volumes by 1.7% on average. Its competing phases and elements may have used any of our builds. Put on one zero, their energies agreed within 0.13 meV per atom in nine of ten, but about one magnetic run in fifty ended in another state."}}, "run_times": {"relaxation_and_ground_state": ["The learned potential PET-MAD, first guess at the structure, which DFT may not use (12 atoms): 15 s on 4 vCPUs (Intel Xeon).", "r²SCAN+rVV10 single point (12 atoms, 25 k-points, spin-polarised): 12 s on 4 vCPUs (Intel Xeon).", "r²SCAN+rVV10 relaxation (12 atoms, 25 k-points, 7 steps): 35 s on 4 vCPUs (Intel Xeon).", "r²SCAN+rVV10 relaxation (12 atoms, 100 k-points, 2 steps): 5 s on 16 vCPUs (Intel Xeon).", "r²SCAN+rVV10 single point with band energies (12 atoms, 25 k-points, bands at 30 k-points): 7 s on 16 vCPUs (Intel Xeon).", "r²SCAN+rVV10 single point with band energies (12 atoms, 25 k-points, bands at 7 k-points): 9 s on 4 vCPUs (Intel Xeon).", "Together these used 7.9 vCPU-minutes."]}}